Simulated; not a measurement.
{"formula": "YZrRu", "space_group": "P-62m", "property": "optical response and colour of a metal", "method": {"name": "r²SCAN", "program": "dft", "known_error": "In our tests on 21 metals, its reflectance near 633 nm missed the measured one by 4 percentage points in the median, but by 19 to 28 in copper, TiN and AuAl₂, and in an earlier test by 38 in VN."}, "notes": ["The spectrum is that of independent particles, without local fields or spin–orbit coupling. The free electrons' damping isn't calculated, but taken as 0.1 eV. The transitions between bands are smeared by 0.1 eV, and their lifetimes, which would smooth peaks and dips, are left out.", "A reflectance is a flat surface's at normal incidence, and the colour is that of its mirror reflection in daylight. They and ε are means over polarisations. The film is free-standing and has that mean ε, and the sunlight is AM1.5G. The sphere is far smaller than the wavelength, and a value for a range is a mean over photon energy. The dip is the lowest clear local minimum from 390 to 750 nm, and its place is only rough.", "The lowest plasmon is taken as the first energy at which ε₁ rises through zero with an ε₂ under 2, or under 5 if that zero is sharp. The strongest peak of energy loss can lie far higher. Over 8 eV ε₁ often grazes zero, so the plasmon can be many eV wide, and another zero could have counted. Its energy hasn't been tested against measurement."], "values": {"unscreened_plasma_energy_of_free_electrons_eV": 2.42, "least_unscreened_plasma_energy_over_polarisations_eV": 2.2, "polarisation_of_plasmon_and_onset": "along c", "lowest_plasmon_eV": 9.13, "interband_onset_eV": null, "reflectance_percent": {"450 nm": 53, "550 nm": 55, "633 nm": 53, "650 nm": 52}, "permittivity_at_633_nm": {"ε1": 7.0, "ε2": 24}, "dip_in_reflectance": {"wavelength_nm": 690, "reflectance_percent": 51}, "interband_ε2": {"0.5 eV": 81, "0.75 eV": 36, "1 eV": 31, "1.25 eV": 26, "1.5 eV": 25, "2 eV": 25, "3 eV": 20, "5 eV": 7.2}, "colour_CIELAB": {"L*": 79, "a*": 0, "b*": 1, "C*": 1}, "sunlight_absorbed_by_an_opaque_piece_percent": 43, "daylight_through_a_10_nm_film_percent": 19, "width_of_hyperbolic_range_eV": 0.0, "absorption_of_a_small_sphere_in_water_um2_per_um3": {"400 to 700 nm": 11, "700 to 1350 nm": 5.2}, "mean_interband_ε2_from_800_to_2500_nm": 35}, "structure": {"cell": {"a": 7.017, "c": 4.624}, "sites": [["Y", "3f", 0.4164, 0, 0], ["Zr", "3g", 0.7434, 0, 0.5], ["Ru", "1a", 0, 0, 0], ["Ru", "2d", "1/3", "2/3", 0.5]], "relaxed_in": "r²SCAN", "starting_structure": "a calculated one from the Alexandria database"}, "ground_state": {"method": "r²SCAN", "program": "dft", "energy_above_hull_meV_per_atom": 142, "magnetic_order": "none"}, "notes_on_the_results": {"notes": ["The free electrons' plasma energy is 2.42 eV (2.2 across c and 2.8 along c). The plasmon is given for light polarised along c, where the crystal conducts best. That polarisation's ε₁ first rises through zero at 0.83 eV, but with an ε₂ of 31 that is too damped to count as a plasmon. The lowest zero that is sharp, or has little loss, is the plasmon at 9.13 eV.", "For light polarised along c, the ε₂ of the transitions between bands is already over 1 at 0.3 eV, the lowest energy that is looked at, so no onset is given. A clear window, in which it stays under 1 just above the plasmon, is looked for only where the plasmon lies under 5 eV.", "At 633 nm, by axis, ε is 5.6 + 28i across c and 9.9 + 17i along c. Depending on the polarisation, it reflects 56% across c and 45% along c, a contrast of 11 points.", "The absorption of a small sphere of it in water has no strong, clear peak between 0.5 and 5 eV, but rises to 71 μm² per μm³ by 5 eV. The sphere's plasmon needs ε₁ near −3.5 and a small ε₂.", "From 2.69 eV to 3.41 eV, ε₁ is negative for one polarisation and positive for another, and that is the widest of several such stretches. But to count as hyperbolic it has to be larger in size than ε₂ in both, and no such range is 0.05 eV wide. Within that stretch it comes nearest at 3.16 eV, where ε is −2.1 + 20i across c and 2.6 + 18i along c."]}, "run_times": {"this_property": ["r²SCAN single point with independent-particle optics (9 atoms, 360 k-points, 161 bands, k·p interpolation between the k-points): 2.9 min on 4 vCPUs (Intel Xeon)."]}}